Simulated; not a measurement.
{"formula": "Ce2In", "space_group": "P6_3/mmc", "property": "magnetic ground state among collinear orders", "method": {"name": "r²SCAN", "program": "dft", "known_error": "On compounds of Ce, Yb and the actinides in our tests, it told rightly whether a magnet has a net moment or is an antiferromagnet in 29 of 41, and gave moments to 30 of 43 that have no magnetic order."}, "notes": ["The moments are spins alone, and a site's is that within a sphere whose radius is about 0.4 of its atom's shortest bond.", "A label such as Ce1 counts that element's sites, in the structure's order.", "The polarisation is averaged over about 0.1 eV.", "r²SCAN leaves the 4f electron of trivalent Ce at the Fermi level, which can make an insulator a metal. A partly filled 4f shell has several states in r²SCAN, and a calculation can end in one that is up to 0.1 eV per atom above the lowest.", "r²SCAN can give a metal moments that are too large, or that the real one lacks, and can choose the wrong order.", "The moment on Ce is the spin alone, without the orbital moment, which opposes the spin and is usually larger."], "caution": "Some of these results are doubtful; see the notes after them.", "values": {"magnetic_order": "ferromagnetic", "kind_of_order_is_decided_in_this_method": false, "net_moment_μB_per_formula_unit": 3.04, "magnetisation_T": 0.39, "site_moments_μB": {"Ce1": 1.4, "Ce2": [1.12, 1.08], "In": -0.11}, "spin_polarisation_at_fermi_level_percent": 69, "list_of_orders": [{"order": "spins opposed in none of the Ce1–Ce1 pairs at 3.36 Å and 1/4 of the Ce1–Ce2 pairs at 3.63 Å", "energy_meV_per_magnetic_atom": -8.6}, {"order": "parallel spins", "energy_meV_per_magnetic_atom": 0}, {"order": "spins opposed in none of the Ce1–Ce1 pairs at 3.36 Å and 2/3 of the Ce1–Ce2 pairs at 3.63 Å", "energy_meV_per_magnetic_atom": 12.1}, {"order": "spins opposed in all of the Ce1–Ce1 pairs at 3.36 Å and half of the Ce1–Ce2 pairs at 3.63 Å", "energy_meV_per_magnetic_atom": 77}]}, "structure": {"cell": {"a": 5.582, "c": 6.751}, "sites": [["Ce", "2a", 0, 0, 0], ["Ce", "2c", "1/3", "2/3", 0.25], ["In", "2d", "1/3", "2/3", 0.75]], "relaxed_in": "r²SCAN", "starting_structure": "a calculated one from the Materials Project"}, "ground_state": {"method": "r²SCAN", "program": "dft", "energy_above_hull_meV_per_atom": 0}, "notes_on_the_results": {"notes": ["By their coarse meshes of k-points, the list's energies can be several meV off.", "The magnetic order is undecided, since an order that lay near or below parallel spins in rougher runs has no final run on this structure. The values are for the lowest that has one.", "This is the lowest state found from ten collinear starts. The list's distances and energies, per Ce, are from rougher runs with fewer k-points, on the structure to which parallel spins first relaxed. With the two compared states relaxed and with the full k-points, the best other state (spins opposed in none of the Ce1–Ce1 pairs at 3.36 Å and 1/6 of Ce1–Ce2 at 3.63 Å) lies 13.0 meV per Ce higher. The list leaves out further states, from +28 up.", "Parallel spins gain 19.6 meV per Ce by a distortion that changes the crystal's symmetry, to which an opposed order led. Much of that gain may come from another filling of the f orbitals, and not from the atoms' moves.", "A distortion to a lower symmetry strains the crystal by up to 0.4% and shifts atoms by up to 0.03 Å, which is averaged out in the structure that is given.", "Another order, which lay 8.6 meV per Ce below parallel spins in the rougher runs, has no final run on this state's structure. So their lead may be smaller."]}}